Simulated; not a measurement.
{"formula": "Zr11VO24", "space_group": "P1", "property": "infrared spectrum", "method": {"name": "r²SCAN+U (U = 1 eV on V), from the harmonic vibrations at Γ and the Born charges, with those charges from Berry phases, and with the electronic permittivity in HSE06", "program": "dft", "known_error": "In our tests of r²SCAN on 200 measured infrared and Raman lines of 41 crystals, half of the frequencies were within 1.6% and nine in ten within 7%, soft ones worst, but no intensity was compared with a measurement; none of those tests was on a magnet."}, "notes": ["In our tests HSE06's electronic permittivity was 5% below the measured one in MnO, and 7 to 25% below PBEsol+U's in four oxides.", "By symmetry, the optical modes are 105A, seen in both Raman and infrared spectra.", "Only a few kinds of bond are examined in naming a mode's motion, so it may also stretch others.", "The lines are at their harmonic, transverse frequencies. Stability away from Γ wasn't calculated. Intensities are areas, averaged over directions and for a mole of the formula as it's written. A relative one has the largest as 100. Only the main shares of the kinetic energy are given.", "The remaining notes are on the crystal's structure and ground state.", "r²SCAN+U can choose the wrong magnetic order, or give one to a crystal that really has none.", "A U can give moments to a compound with one d electron that really has none, as it does the metal SrVO₃, and VO₂, whose ions really pair."], "caution": "Some of these results are doubtful; see the notes after them.", "values": {"infrared_active_lines": 105, "strongest_line_cm-1": 328, "its_intensity_km_per_mol": 3925, "total_intensity_km_per_mol": 45670, "highest_polar_longitudinal_frequency_cm-1": 825, "lines": [{"frequency_cm-1": 94, "symmetry": "A", "relative_intensity": 0, "raman_active": true, "kinetic_energy": "O 88%"}, {"frequency_cm-1": 104, "symmetry": "A", "relative_intensity": 0, "raman_active": true, "kinetic_energy": "Zr 86%"}, {"frequency_cm-1": 106, "symmetry": "A", "relative_intensity": 0, "raman_active": true, "kinetic_energy": "Zr 72%, O 19%"}, {"frequency_cm-1": 125, "symmetry": "A", "relative_intensity": 0, "raman_active": true, "kinetic_energy": "Zr 84%, O 16%"}, {"frequency_cm-1": 127, "symmetry": "A", "relative_intensity": 0, "raman_active": true, "kinetic_energy": "Zr 71%, O 18%"}, {"frequency_cm-1": 132, "symmetry": "A", "relative_intensity": 0, "raman_active": true, "kinetic_energy": "Zr 87%"}, {"frequency_cm-1": 139, "symmetry": "A", "relative_intensity": 0, "raman_active": true, "kinetic_energy": "Zr 85%"}, {"frequency_cm-1": 142, "symmetry": "A", "relative_intensity": 0, "raman_active": true, "kinetic_energy": "Zr 72%, O 17%"}, {"frequency_cm-1": 145, "symmetry": "A", "relative_intensity": 0, "raman_active": true, "kinetic_energy": "Zr 88%"}, {"frequency_cm-1": 160, "symmetry": "A", "relative_intensity": 8, "raman_active": true, "kinetic_energy": "Zr 51%, O 33%, V 16%"}, {"frequency_cm-1": 161, "symmetry": "A", "relative_intensity": 0, "raman_active": true, "kinetic_energy": "Zr 89%"}, {"frequency_cm-1": 167, "symmetry": "A", "relative_intensity": 0, "raman_active": true, "kinetic_energy": "Zr 83%"}, {"frequency_cm-1": 168, "symmetry": "A", "relative_intensity": 0, "raman_active": true, "kinetic_energy": "Zr 88%"}, {"frequency_cm-1": 170, "symmetry": "A", "relative_intensity": 1, "raman_active": true, "kinetic_energy": "Zr 79%"}, {"frequency_cm-1": 173, "symmetry": "A", "relative_intensity": 2, "raman_active": true, "kinetic_energy": "Zr 85%"}, {"frequency_cm-1": 177, "symmetry": "A", "relative_intensity": 0, "raman_active": true, "kinetic_energy": "Zr 85%, O 15%"}, {"frequency_cm-1": 183, "symmetry": "A", "relative_intensity": 0, "raman_active": true, "kinetic_energy": "Zr 78%, O 18%"}, {"frequency_cm-1": 186, "symmetry": "A", "relative_intensity": 0, "raman_active": true, "kinetic_energy": "Zr 76%, O 19%"}, {"frequency_cm-1": 192, "symmetry": "A", "relative_intensity": 2, "raman_active": true, "kinetic_energy": "Zr 61%, O 37%"}, {"frequency_cm-1": 194, "symmetry": "A", "relative_intensity": 6, "raman_active": true, "kinetic_energy": "Zr 56%, O 42%"}, {"frequency_cm-1": 196, "symmetry": "A", "relative_intensity": 3, "raman_active": true, "kinetic_energy": "O 48%, Zr 45%"}, {"frequency_cm-1": 201, "symmetry": "A", "relative_intensity": 1, "raman_active": true, "kinetic_energy": "Zr 64%, O 33%"}, {"frequency_cm-1": 214, "symmetry": "A", "relative_intensity": 5, "raman_active": true, "kinetic_energy": "Zr 70%, O 26%"}, {"frequency_cm-1": 220, "symmetry": "A", "relative_intensity": 12, "raman_active": true, "kinetic_energy": "O 78%, Zr 17%"}, {"frequency_cm-1": 221, "symmetry": "A", "relative_intensity": 0, "raman_active": true, "kinetic_energy": "Zr 60%, O 38%"}, {"frequency_cm-1": 234, "symmetry": "A", "relative_intensity": 5, "raman_active": true, "kinetic_energy": "Zr 57%, O 41%"}, {"frequency_cm-1": 237, "symmetry": "A", "relative_intensity": 5, "raman_active": true, "kinetic_energy": "O 64%, Zr 30%"}, {"frequency_cm-1": 240, "symmetry": "A", "relative_intensity": 8, "raman_active": true, "kinetic_energy": "O 64%, Zr 33%"}, {"frequency_cm-1": 244, "symmetry": "A", "relative_intensity": 7, "raman_active": true, "kinetic_energy": "Zr 51%, O 49%"}, {"frequency_cm-1": 251, "symmetry": "A", "relative_intensity": 25, "raman_active": true, "kinetic_energy": "O 49%, Zr 45%"}, {"frequency_cm-1": 254, "symmetry": "A", "relative_intensity": 6, "raman_active": true, "kinetic_energy": "O 61%, Zr 35%"}, {"frequency_cm-1": 261, "symmetry": "A", "relative_intensity": 7, "raman_active": true, "kinetic_energy": "O 50%, Zr 45%"}, {"frequency_cm-1": 265, "symmetry": "A", "relative_intensity": 4, "raman_active": true, "kinetic_energy": "O 58%, Zr 41%"}, {"frequency_cm-1": 273, "symmetry": "A", "relative_intensity": 0, "raman_active": true, "kinetic_energy": "O 79%, Zr 20%"}, {"frequency_cm-1": 281, "symmetry": "A", "relative_intensity": 12, "raman_active": true, "kinetic_energy": "O 68%, Zr 30%"}, {"frequency_cm-1": 284, "symmetry": "A", "relative_intensity": 7, "raman_active": true, "kinetic_energy": "O 63%, Zr 33%"}, {"frequency_cm-1": 292, "symmetry": "A", "relative_intensity": 6, "raman_active": true, "kinetic_energy": "O 61%, Zr 38%"}, {"frequency_cm-1": 299, "symmetry": "A", "relative_intensity": 7, "raman_active": true, "kinetic_energy": "Zr 56%, O 43%"}, {"frequency_cm-1": 301, "symmetry": "A", "relative_intensity": 5, "raman_active": true, "kinetic_energy": "O 60%, Zr 30%"}, {"frequency_cm-1": 305, "symmetry": "A", "relative_intensity": 25, "raman_active": true, "kinetic_energy": "O 67%, Zr 31%"}, {"frequency_cm-1": 309, "symmetry": "A", "relative_intensity": 3, "raman_active": true, "kinetic_energy": "O 80%, Zr 19%"}, {"frequency_cm-1": 312, "symmetry": "A", "relative_intensity": 15, "raman_active": true, "kinetic_energy": "O 59%, Zr 35%"}, {"frequency_cm-1": 318, "symmetry": "A", "relative_intensity": 17, "raman_active": true, "kinetic_energy": "O 62%, Zr 30%"}, {"frequency_cm-1": 321, "symmetry": "A", "relative_intensity": 48, "raman_active": true, "kinetic_energy": "O 70%, Zr 30%"}, {"frequency_cm-1": 323, "symmetry": "A", "relative_intensity": 71, "raman_active": true, "kinetic_energy": "O 59%, Zr 39%"}, {"frequency_cm-1": 325, "symmetry": "A", "relative_intensity": 2, "raman_active": true, "kinetic_energy": "Zr 53%, O 44%"}, {"frequency_cm-1": 328, "symmetry": "A", "relative_intensity": 100, "raman_active": true, "kinetic_energy": "O 63%, Zr 35%"}, {"frequency_cm-1": 333, "symmetry": "A", "relative_intensity": 42, "raman_active": true, "kinetic_energy": "O 57%, Zr 36%"}, {"frequency_cm-1": 336, "symmetry": "A", "relative_intensity": 5, "raman_active": true, "kinetic_energy": "Zr 50%, O 47%"}, {"frequency_cm-1": 339, "symmetry": "A", "relative_intensity": 42, "raman_active": true, "kinetic_energy": "O 73%, Zr 22%"}, {"frequency_cm-1": 347, "symmetry": "A", "relative_intensity": 2, "raman_active": true, "kinetic_energy": "O 71%, Zr 29%"}, {"frequency_cm-1": 349, "symmetry": "A", "relative_intensity": 35, "raman_active": true, "kinetic_energy": "O 72%, Zr 26%"}, {"frequency_cm-1": 357, "symmetry": "A", "relative_intensity": 6, "raman_active": true, "kinetic_energy": "O 79%, Zr 19%"}, {"frequency_cm-1": 370, "symmetry": "A", "relative_intensity": 12, "raman_active": true, "kinetic_energy": "O 86%"}, {"frequency_cm-1": 372, "symmetry": "A", "relative_intensity": 16, "raman_active": true, "kinetic_energy": "O 80%, Zr 18%"}, {"frequency_cm-1": 373, "symmetry": "A", "relative_intensity": 1, "raman_active": true, "kinetic_energy": "O 83%, Zr 16%"}, {"frequency_cm-1": 379, "symmetry": "A", "relative_intensity": 13, "raman_active": true, "kinetic_energy": "O 77%, Zr 18%"}, {"frequency_cm-1": 382, "symmetry": "A", "relative_intensity": 0, "raman_active": true, "kinetic_energy": "O 74%, Zr 23%"}, {"frequency_cm-1": 389, "symmetry": "A", "relative_intensity": 40, "raman_active": true, "kinetic_energy": "O 75%, Zr 21%"}, {"frequency_cm-1": 393, "symmetry": "A", "relative_intensity": 10, "raman_active": true, "kinetic_energy": "O 85%"}, {"frequency_cm-1": 402, "symmetry": "A", "relative_intensity": 7, "raman_active": true, "kinetic_energy": "O 83%, Zr 17%"}, {"frequency_cm-1": 406, "symmetry": "A", "relative_intensity": 87, "raman_active": true, "kinetic_energy": "O 75%, Zr 25%"}, {"frequency_cm-1": 410, "symmetry": "A", "relative_intensity": 15, "raman_active": true, "kinetic_energy": "O 90%"}, {"frequency_cm-1": 420, "symmetry": "A", "relative_intensity": 59, "raman_active": true, "kinetic_energy": "O 86%"}, {"frequency_cm-1": 424, "symmetry": "A", "relative_intensity": 27, "raman_active": true, "kinetic_energy": "O 81%"}, {"frequency_cm-1": 437, "symmetry": "A", "relative_intensity": 7, "raman_active": true, "kinetic_energy": "O 84%"}, {"frequency_cm-1": 447, "symmetry": "A", "relative_intensity": 5, "raman_active": true, "kinetic_energy": "O 88%"}, {"frequency_cm-1": 455, "symmetry": "A", "relative_intensity": 3, "raman_active": true, "kinetic_energy": "O 94%"}, {"frequency_cm-1": 464, "symmetry": "A", "relative_intensity": 7, "raman_active": true, "kinetic_energy": "O 91%"}, {"frequency_cm-1": 464, "symmetry": "A", "relative_intensity": 12, "raman_active": true, "kinetic_energy": "O 94%"}, {"frequency_cm-1": 473, "symmetry": "A", "relative_intensity": 57, "raman_active": true, "kinetic_energy": "O 95%"}, {"frequency_cm-1": 479, "symmetry": "A", "relative_intensity": 2, "raman_active": true, "kinetic_energy": "O 96%"}, {"frequency_cm-1": 482, "symmetry": "A", "relative_intensity": 7, "raman_active": true, "kinetic_energy": "O 90%"}, {"frequency_cm-1": 485, "symmetry": "A", "relative_intensity": 23, "raman_active": true, "kinetic_energy": "O 93%"}, {"frequency_cm-1": 488, "symmetry": "A", "relative_intensity": 26, "raman_active": true, "kinetic_energy": "O 95%"}, {"frequency_cm-1": 494, "symmetry": "A", "relative_intensity": 13, "raman_active": true, "kinetic_energy": "O 96%"}, {"frequency_cm-1": 496, "symmetry": "A", "relative_intensity": 4, "raman_active": true, "kinetic_energy": "O 93%"}, {"frequency_cm-1": 501, "symmetry": "A", "relative_intensity": 8, "raman_active": true, "kinetic_energy": "O 96%"}, {"frequency_cm-1": 504, "symmetry": "A", "relative_intensity": 2, "raman_active": true, "kinetic_energy": "O 93%"}, {"frequency_cm-1": 509, "symmetry": "A", "relative_intensity": 4, "raman_active": true, "kinetic_energy": "O 96%"}, {"frequency_cm-1": 513, "symmetry": "A", "relative_intensity": 3, "raman_active": true, "kinetic_energy": "O 96%"}, {"frequency_cm-1": 517, "symmetry": "A", "relative_intensity": 3, "raman_active": true, "kinetic_energy": "O 95%"}, {"frequency_cm-1": 524, "symmetry": "A", "relative_intensity": 6, "raman_active": true, "kinetic_energy": "O 97%"}, {"frequency_cm-1": 530, "symmetry": "A", "relative_intensity": 0, "raman_active": true, "kinetic_energy": "O 94%"}, {"frequency_cm-1": 538, "symmetry": "A", "relative_intensity": 8, "raman_active": true, "kinetic_energy": "O 97%"}, {"frequency_cm-1": 544, "symmetry": "A", "relative_intensity": 0, "raman_active": true, "kinetic_energy": "O 97%"}, {"frequency_cm-1": 548, "symmetry": "A", "relative_intensity": 0, "raman_active": true, "kinetic_energy": "O 96%"}, {"frequency_cm-1": 553, "symmetry": "A", "relative_intensity": 0, "raman_active": true, "kinetic_energy": "O 97%"}, {"frequency_cm-1": 564, "symmetry": "A", "relative_intensity": 20, "raman_active": true, "kinetic_energy": "O 97%"}, {"frequency_cm-1": 567, "symmetry": "A", "relative_intensity": 8, "raman_active": true, "kinetic_energy": "O 96%"}, {"frequency_cm-1": 581, "symmetry": "A", "relative_intensity": 20, "raman_active": true, "kinetic_energy": "O 89%"}, {"frequency_cm-1": 586, "symmetry": "A", "relative_intensity": 3, "raman_active": true, "kinetic_energy": "O 95%"}, {"frequency_cm-1": 610, "symmetry": "A", "relative_intensity": 1, "raman_active": true, "kinetic_energy": "O 99%"}, {"frequency_cm-1": 635, "symmetry": "A", "relative_intensity": 3, "raman_active": true, "kinetic_energy": "O 95%"}, {"frequency_cm-1": 649, "symmetry": "A", "relative_intensity": 1, "raman_active": true, "kinetic_energy": "O 98%"}, {"frequency_cm-1": 667, "symmetry": "A", "relative_intensity": 0, "raman_active": true, "kinetic_energy": "O 96%"}, {"frequency_cm-1": 680, "symmetry": "A", "relative_intensity": 0, "raman_active": true, "kinetic_energy": "O 97%"}, {"frequency_cm-1": 693, "symmetry": "A", "relative_intensity": 1, "raman_active": true, "kinetic_energy": "O 96%"}, {"frequency_cm-1": 698, "symmetry": "A", "relative_intensity": 0, "raman_active": true, "kinetic_energy": "O 97%"}, {"frequency_cm-1": 712, "symmetry": "A", "relative_intensity": 40, "raman_active": true, "kinetic_energy": "O 98%"}, {"frequency_cm-1": 743, "symmetry": "A", "relative_intensity": 1, "raman_active": true, "kinetic_energy": "O 97%"}, {"frequency_cm-1": 747, "symmetry": "A", "relative_intensity": 2, "raman_active": true, "kinetic_energy": "O 94%"}, {"frequency_cm-1": 751, "symmetry": "A", "relative_intensity": 0, "raman_active": true, "kinetic_energy": "O 95%"}, {"frequency_cm-1": 758, "symmetry": "A", "relative_intensity": 0, "raman_active": true, "kinetic_energy": "O 96%"}, {"frequency_cm-1": 772, "symmetry": "A", "relative_intensity": 7, "raman_active": true, "kinetic_energy": "O 92%", "motion": "stretches V–O"}]}, "structure": {"cell": {"a": 6.835, "b": 7.241, "c": 9.508, "alpha": 93.46, "beta": 91.55, "gamma": 115.98}, "sites": [["Zr", "1a", 0, 0, 0], ["Zr", "1a", 0.018, 0.5414, 0.9569], ["Zr", "1a", 0.1313, 0.7771, 0.6467], ["Zr", "1a", 0.1634, 0.3158, 0.598], ["Zr", "1a", 0.3201, 0.6625, 0.3342], ["Zr", "1a", 0.3582, 0.2035, 0.291], ["Zr", "1a", 0.4669, 0.429, 0.975], ["Zr", "1a", 0.6535, 0.3269, 0.6701], ["Zr", "1a", 0.6869, 0.8703, 0.6254], ["Zr", "1a", 0.7953, 0.1084, 0.3061], ["Zr", "1a", 0.8327, 0.6515, 0.2664], ["V", "1a", 0.5311, 0.975, 0.9338], ["O", "1a", 0.0234, 0.4744, 0.7224], ["O", "1a", 0.0295, 0.9896, 0.2237], ["O", "1a", 0.0412, 0.0131, 0.6278], ["O", "1a", 0.065, 0.7137, 0.429], ["O", "1a", 0.0928, 0.6071, 0.1691], ["O", "1a", 0.1229, 0.3113, 0.9755], ["O", "1a", 0.1239, 0.3274, 0.3747], ["O", "1a", 0.0898, 0.8176, 0.8684], ["O", "1a", 0.3631, 0.1315, 0.0457], ["O", "1a", 0.3614, 0.6555, 0.5593], ["O", "1a", 0.3997, 0.3849, 0.7626], ["O", "1a", 0.3912, 0.7131, 0.9545], ["O", "1a", 0.4203, 0.2634, 0.5043], ["O", "1a", 0.445, 0.9673, 0.3042], ["O", "1a", 0.4578, 0.9927, 0.7202], ["O", "1a", 0.4576, 0.4971, 0.2078], ["O", "1a", 0.6901, 0.8108, 0.3881], ["O", "1a", 0.6991, 0.3216, 0.8944], ["O", "1a", 0.7341, 0.0522, 0.09], ["O", "1a", 0.7111, 0.3469, 0.2924], ["O", "1a", 0.7621, 0.9533, 0.84], ["O", "1a", 0.7719, 0.632, 0.6382], ["O", "1a", 0.7868, 0.6613, 0.0436], ["O", "1a", 0.7894, 0.1651, 0.5418]], "relaxed_in": "r²SCAN+U (U = 1 eV on V)", "starting_structure": "a calculated one from the Materials Project"}, "ground_state": {"method": "r²SCAN+U", "program": "dft", "energy_above_hull_meV_per_atom": 21, "magnetic_order": "ferromagnetic", "kind_of_order_is_decided_in_this_method": false}, "notes_on_the_results": {"notes": ["The second strongest line, at 406 cm⁻¹, is 87% as strong as the strongest, so a small error could make them change places.", "The Born charges, as means over directions and each element's atoms, are 5.32 for Zr, 4.58 for V and −2.63 for O. A line's dipole needn't follow from the mean Born charges, since their principal values run from −4.42 to −0.97 for O.", "The remaining notes are on the crystal's structure and ground state.", "The magnetic order is undecided, since the lowest states are too close to rank with confidence."]}, "run_times": {"this_property": ["r²SCAN+U finite-difference Γ-point phonons with their ground state (36 atoms, 48 k-points, spin-polarised): 17 min on one H100 GPU.", "r²SCAN+U single point with Berry-phase polarisation, 145 runs (36 atoms, 60 k-points, spin-polarised): 2.2 to 9.9 min each on 16 vCPUs, summing to 11 h.", "r²SCAN+U single point with Berry-phase polarisation, 72 runs (36 atoms, 60 k-points, spin-polarised): 29 to 34 s each on one H100 GPU, summing to 37 min.", "HSE06 single point (36 atoms, 12 k-points, spin-polarised): 11 min on 16 vCPUs (AMD EPYC).", "HSE06 DFPT permittivity and Born charges with their ground state (36 atoms, 12 k-points, spin-polarised): 19 min on 32 vCPUs (AMD EPYC).", "Together these used 185 vCPU-hours and 53 min of an H100."]}}